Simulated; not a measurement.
{"formula": "MgNiBi", "space_group": "F-43m", "property": "phonon spectrum", "method": {"name": "harmonic phonons by finite displacements in r²SCAN", "program": "The DFT code for the forces and phonopy 4.13 for the interpolation, with our own scripts for the force constants and sums", "known_error": "In our tests on crystals that r²SCAN makes metals without moments, the entropy at 298 K was typically 2% from the measured one and at worst 13% too low (13 crystals), the highest optical frequency at Γ, without any longitudinal shift, typically 4% and at worst 14% (14), and the zone's boundary wasn't tested."}, "notes": ["The force constants are from frozen waves at 6 distinct wavevectors, on a superlattice that is at least 12 Å across.", "The electrons are smeared by 0.15 eV, which weakens any anomaly that comes from the Fermi surface.", "The sums over the modes are given whether or not the crystal survives to each temperature, and leave out anharmonicity, thermal expansion and the electrons' part.", "The k-points can move a metal's low modes far: in our tests a denser mesh raised one by half in one metal, and made a large imaginary one real in another.", "An instability that the Fermi surface causes between the calculated wavevectors could be missed, as could a weak one to a uniform strain.", "The Debye temperature is that of a Debye spectrum with the same mean frequency, and can lie far from the usual one, which rests on the sound waves.", "The dispersion's lines are in the reciprocal axes of the conventional cell, and run from Γ up to the wave that doubles the primitive cell. A point with * is interpolated, which is least sure for the lowest branches, and can make a real mode imaginary.", "The vibrations are calculated without spin–orbit coupling, which can shift them with such heavy atoms."], "values": {"has_imaginary_modes": false, "highest_frequency_cm-1": 234, "optical_frequencies_at_gamma_cm-1": [154, 154, 154, 227, 227, 227], "frequencies_at_zone_boundary_cm-1": {"L": [70, 70, 107, 146, 146, 170, 229, 229, 233], "X": [80, 80, 82, 135, 135, 173, 223, 231, 231]}, "dispersion_cm-1": {"(ζ, 0, 0)": {"ζ = 0": [0, 0, 0, 154, 154, 154, 227, 227, 227], "ζ = 1/4*": [29, 29, 53, 152, 152, 153, 226, 228, 228], "ζ = 1/2": [54, 54, 86, 146, 146, 155, 224, 230, 230], "ζ = 3/4*": [73, 73, 88, 139, 139, 166, 224, 231, 231], "ζ = 1": [80, 80, 82, 135, 135, 173, 223, 231, 231]}, "(ζ, ζ, 0)": {"ζ = 0": [0, 0, 0, 154, 154, 154, 227, 227, 227], "ζ = 1/4*": [40, 41, 70, 150, 150, 153, 227, 227, 230], "ζ = 1/2": [70, 72, 95, 142, 146, 159, 226, 228, 234], "ζ = 3/4*": [81, 83, 88, 136, 144, 168, 225, 231, 233], "ζ = 1": [80, 80, 82, 135, 135, 173, 223, 231, 231]}, "(ζ, ζ, ζ)": {"ζ = 0": [0, 0, 0, 154, 154, 154, 227, 227, 227], "ζ = 1/8*": [26, 26, 46, 152, 152, 154, 227, 227, 228], "ζ = 1/4*": [48, 48, 82, 148, 148, 155, 228, 228, 230], "ζ = 3/8*": [64, 64, 102, 146, 146, 163, 228, 228, 232], "ζ = 1/2": [70, 70, 107, 146, 146, 170, 229, 229, 233]}}, "density_of_states": {"bin_width_cm-1": 20, "percent_of_modes": [0, 1, 3, 15, 13, 1, 5, 21, 8, 0, 0, 33]}, "mean_frequency_cm-1": 152, "mean_frequency_by_element_cm-1": {"Mg": 214, "Ni": 152, "Bi": 90}, "debye_temperature_of_the_mean_frequency_K": 291, "widest_gap_cm-1": 50, "branch_groups": [{"branches": 3, "range_cm-1": [0, 107], "kinetic_energy_percent": {"Bi": 86}}, {"branches": 3, "range_cm-1": [135, 173], "kinetic_energy_percent": {"Ni": 78, "Bi": 11, "Mg": 11}}, {"branches": 3, "range_cm-1": [223, 234], "kinetic_energy_percent": {"Mg": 85, "Ni": 12}}], "zero_point_energy_meV_per_atom": 28.2, "vibrational_free_energy_meV_per_atom": {"50 K": 28, "100 K": 23, "200 K": 2, "298 K": -30, "600 K": -172, "1000 K": -420}, "vibrational_entropy_J_per_K_mol_atoms": {"50 K": 4.2, "100 K": 13.0, "200 K": 26.8, "298 K": 36.0, "600 K": 53.0, "1000 K": 65.6}, "isochoric_heat_capacity_J_per_K_mol_atoms": {"50 K": 8.3, "100 K": 16.8, "200 K": 22.3, "298 K": 23.7, "600 K": 24.6, "1000 K": 24.8}, "isochoric_specific_heat_at_298_K_J_per_g_K": 0.243, "mean_on_site_force_constant_N_per_m": {"Mg": 68, "Ni": 85, "Bi": 115}, "rms_displacement_along_one_axis_at_298_K_Å": {"Mg": 0.101, "Ni": 0.092, "Bi": 0.081}, "rms_displacement_along_one_axis_at_0_K_Å": {"Mg": 0.059, "Ni": 0.046, "Bi": 0.032}}, "structure": {"cell": {"a": 6.2}, "sites": [["Mg", "4a", 0, 0, 0], ["Ni", "4c", 0.25, 0.25, 0.25], ["Bi", "4b", 0.5, 0.5, 0.5]], "relaxed_in": "r²SCAN", "starting_structure": "a calculated one from the Materials Project"}, "ground_state": {"method": "r²SCAN", "program": "dft", "energy_above_hull_meV_per_atom": 0, "magnetic_order": "none"}, "notes_on_the_results": {"notes": ["The zone's boundary is listed only where a wave doubles the cell. The softest mode there has 77% of its kinetic energy on Bi and 21% on Ni, and moves the atoms mostly across the wavevector."]}, "run_times": {"this_property": ["r²SCAN single point (3 atoms, 3,456 k-points): 26 s on 4 vCPUs (Intel Xeon).", "r²SCAN single point, 14 runs: from 20 s (6 atoms, 1,728 k-points) to 2.6 min (12 atoms, 864 k-points) on 16 vCPUs, summing to 20 min.", "phonopy, phonon spectrum and thermal properties from given force constants (3 atoms): 1 s on 4 vCPUs (AMD EPYC).", "phonopy, phonon density of states from given force constants (3 atoms): 2 s on 4 vCPUs (AMD EPYC).", "phonopy, phonon dispersion from given force constants (3 atoms): 1 s on 4 vCPUs (AMD EPYC).", "Together these used 5.3 vCPU-hours."]}}